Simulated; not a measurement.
{"formula": "Nb4VMo", "space_group": "P-3m1", "property": "optical response and colour of a metal", "method": {"name": "r²SCAN", "program": "dft", "known_error": "In our tests on 21 metals, its reflectance near 633 nm missed the measured one by 4 percentage points in the median, but by 19 to 28 in copper, TiN and AuAl₂, and in an earlier test by 38 in VN."}, "notes": ["The spectrum is that of independent particles, without local fields or spin–orbit coupling. The free electrons' damping isn't calculated, but taken as 0.1 eV. The transitions between bands are smeared by 0.1 eV, and their lifetimes, which would smooth peaks and dips, are left out.", "A reflectance is a flat surface's at normal incidence, and the colour is that of its mirror reflection in daylight. They and ε are means over polarisations. The film is free-standing and has that mean ε, and the sunlight is AM1.5G. The sphere is far smaller than the wavelength, and a value for a range is a mean over photon energy.", "These are the figures of the magnetic order that is given, and can change much with that order. The plasma energy and colour can be far off if the moments are false.", "The lowest plasmon is taken as the first energy at which ε₁ rises through zero with an ε₂ under 2, or under 5 if that zero is sharp. The strongest peak of energy loss can lie far higher. Over 8 eV ε₁ often grazes zero, so the plasmon can be many eV wide, and another zero could have counted. Its energy hasn't been tested against measurement.", "The remaining notes are on the crystal's structure and ground state.", "r²SCAN can give a metal moments that are too large, or that the real one lacks, and can choose the wrong order."], "caution": "The crystal's structure or ground state is in some doubt; see the notes after the results.", "structure": {"cell": {"a": 4.534, "c": 5.695}, "sites": [["Nb", "2d", "1/3", "2/3", 0.1583], ["Nb", "2d", "1/3", "2/3", 0.6646], ["V", "1a", 0, 0, 0], ["Mo", "1b", 0, 0, 0.5]], "relaxed_in": "r²SCAN", "starting_structure": "a calculated one from the Alexandria database"}, "values": {"unscreened_plasma_energy_of_free_electrons_eV": 6.39, "least_unscreened_plasma_energy_over_polarisations_eV": 6.32, "polarisation_of_plasmon_and_onset": "none, as they are those of the mean ε", "lowest_plasmon_eV": 10.81, "interband_onset_eV": null, "reflectance_percent": {"450 nm": 57, "550 nm": 59, "633 nm": 61, "650 nm": 61}, "permittivity_at_633_nm": {"ε1": -4.5, "ε2": 26}, "interband_ε2": {"0.5 eV": 125, "0.75 eV": 50, "1 eV": 30, "1.25 eV": 25, "1.5 eV": 23, "2 eV": 25, "3 eV": 19, "5 eV": 17}, "plasmonic_quality_−ε1/ε2_at_633_nm": 0.17, "colour_CIELAB": {"L*": 82, "a*": 0, "b*": 2, "C*": 2}, "sunlight_absorbed_by_an_opaque_piece_percent": 31, "daylight_through_a_10_nm_film_percent": 17, "width_of_hyperbolic_range_eV": 0.0, "absorption_of_a_small_sphere_in_water_um2_per_um3": {"400 to 700 nm": 12, "700 to 1350 nm": 4.1}, "mean_interband_ε2_from_800_to_2500_nm": 42}, "ground_state": {"method": "r²SCAN", "program": "dft", "energy_above_hull_meV_per_atom": 65, "magnetic_order": "ferromagnetic", "kind_of_order_is_decided_in_this_method": false}, "notes_on_the_results": {"notes": ["The free electrons' plasma energy is 6.39 eV (6.3 across c and 6.5 along c). The mean ε₁ first rises through zero at 3.87 eV, but with an ε₂ of 17 that is too damped to count as a plasmon. The lowest zero that is sharp, or has little loss, is the plasmon at 10.81 eV.", "Up to 8 eV, the mean ε₂ of the transitions between bands has a local peak of 23 at 4.5 eV. It is already over 1 at 0.3 eV, the lowest energy that is looked at, so no onset is given. A clear window, in which it stays under 1 just above the plasmon, is looked for only where the plasmon lies under 5 eV.", "The absorption of a small sphere of it in water has no strong, clear peak between 0.5 and 5 eV, but rises to 28 μm² per μm³ by 5 eV. The sphere's plasmon needs ε₁ near −3.5 and a small ε₂.", "From 4.30 eV to 4.36 eV, ε₁ is negative for one polarisation and positive for another. But to count as hyperbolic it has to be larger in size than ε₂ in both, and no such range is 0.05 eV wide. Within that stretch it comes nearest at 4.34 eV, where ε is −0.73 + 22i across c and 0.55 + 21i along c.", "The remaining notes are on the crystal's structure and ground state.", "The magnetic order is undecided, since the lowest states are too close to rank with confidence."]}, "run_times": {"this_property": ["r²SCAN single point with independent-particle optics (6 atoms, 1,152 k-points, 103 bands, k·p interpolation between the k-points, spin-polarised): 2.1 min on 4 vCPUs (AMD EPYC)."]}}